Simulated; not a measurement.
{"formula": "AgNiIrF6", "space_group": "P-31c", "property": "infrared spectrum", "method": {"name": "r²SCAN+U (U = 2.4 eV on Ni), from the harmonic vibrations at Γ and the Born charges, with those charges from Berry phases, and with the electronic permittivity in HSE06", "program": "dft", "known_error": "In our tests of r²SCAN on 200 measured infrared and Raman lines of 41 crystals, half of the frequencies were within 1.6% and nine in ten within 7%, soft ones worst, but no intensity was compared with a measurement; none of those tests was on a magnet."}, "notes": ["In our tests HSE06's electronic permittivity was 5% below the measured one in MnO, and 7 to 25% below PBEsol+U's in four oxides.", "By symmetry, the optical modes are 3A1g + 8Eg, seen in Raman spectra alone; 5A2u + 9Eu, seen in infrared spectra alone; and 4A1u + 5A2g, seen in neither.", "Only a few kinds of bond are examined in naming a mode's motion, so it may also stretch others.", "The lines are at their harmonic, transverse frequencies. Stability away from Γ wasn't calculated. Intensities are areas, averaged over directions and for a mole of the formula as it's written. A relative one has the largest as 100, and is null where symmetry forbids the line. Brackets give the direction of the field that is absorbed. Only the main shares of the kinetic energy are given.", "The values leave out spin–orbit coupling.", "The remaining notes are on the crystal's structure and ground state.", "In our tests on five chlorides and bromides, the gap in r²SCAN with a U was up to 1.5 eV too narrow. We have tested no fluoride, whose gap may be several eV too narrow.", "With spin–orbit coupling a gap in r²SCAN+U is usually too narrow, so it needn't be nearer the real one than the gap without.", "r²SCAN+U can choose the wrong magnetic order, or give one to a crystal that really has none."], "caution": "Some of these results are doubtful; see the notes after them.", "structure": {"cell": {"a": 5.334, "c": 10.361}, "sites": [["Ag", "2b", 0, 0, 0], ["Ni", "2c", "1/3", "2/3", 0.25], ["Ir", "2d", "2/3", "1/3", 0.25], ["F", "12i", -0.0001, 0.3557, 0.6482]], "relaxed_in": "r²SCAN+U (U = 2.4 eV on Ni)", "starting_structure": "a calculated one from the Alexandria database"}, "values": {"infrared_active_lines": 14, "strongest_line_cm-1": 468, "its_intensity_km_per_mol": 646, "total_intensity_km_per_mol": 1619, "highest_polar_longitudinal_frequency_cm-1": 538, "lines": [{"frequency_cm-1": 41, "symmetry": "Eg", "relative_intensity": null, "raman_active": true, "kinetic_energy": "Ir 54%, F 31%, Ni 15%"}, {"frequency_cm-1": 58, "symmetry": "A2g", "relative_intensity": null, "raman_active": false, "kinetic_energy": "Ir 54%, F 36%"}, {"frequency_cm-1": 75, "symmetry": "Eu (⊥ c)", "relative_intensity": 0, "raman_active": false, "kinetic_energy": "Ag 97%"}, {"frequency_cm-1": 89, "symmetry": "A2u (∥ c)", "relative_intensity": 4, "raman_active": false, "kinetic_energy": "Ag 58%, F 29%"}, {"frequency_cm-1": 90, "symmetry": "Eu (⊥ c)", "relative_intensity": 6, "raman_active": false, "kinetic_energy": "Ag 76%"}, {"frequency_cm-1": 113, "symmetry": "A1u", "relative_intensity": null, "raman_active": false, "kinetic_energy": "Ag 99%"}, {"frequency_cm-1": 154, "symmetry": "A2g", "relative_intensity": null, "raman_active": false, "kinetic_energy": "Ni 63%, F 22%, Ir 15%"}, {"frequency_cm-1": 155, "symmetry": "Eu (⊥ c)", "relative_intensity": 0, "raman_active": false, "kinetic_energy": "F 98%"}, {"frequency_cm-1": 158, "symmetry": "Eg", "relative_intensity": null, "raman_active": true, "kinetic_energy": "F 99%"}, {"frequency_cm-1": 159, "symmetry": "A2u (∥ c)", "relative_intensity": 0, "raman_active": false, "kinetic_energy": "Ni 58%, F 19%, Ir 18%"}, {"frequency_cm-1": 181, "symmetry": "A2g", "relative_intensity": null, "raman_active": false, "kinetic_energy": "F 83%, Ir 16%"}, {"frequency_cm-1": 183, "symmetry": "A2u (∥ c)", "relative_intensity": 1, "raman_active": false, "kinetic_energy": "F 71%"}, {"frequency_cm-1": 191, "symmetry": "Eu (⊥ c)", "relative_intensity": 3, "raman_active": false, "kinetic_energy": "F 87%"}, {"frequency_cm-1": 194, "symmetry": "Eg", "relative_intensity": null, "raman_active": true, "kinetic_energy": "F 83%, Ni 17%"}, {"frequency_cm-1": 206, "symmetry": "A1u", "relative_intensity": null, "raman_active": false, "kinetic_energy": "F 100%"}, {"frequency_cm-1": 209, "symmetry": "A1g", "relative_intensity": null, "raman_active": true, "kinetic_energy": "F 100%"}, {"frequency_cm-1": 226, "symmetry": "Eg", "relative_intensity": null, "raman_active": true, "kinetic_energy": "Ni 40%, F 35%, Ir 25%"}, {"frequency_cm-1": 228, "symmetry": "Eu (⊥ c)", "relative_intensity": 4, "raman_active": false, "kinetic_energy": "Ni 46%, F 27%, Ir 25%"}, {"frequency_cm-1": 308, "symmetry": "Eg", "relative_intensity": null, "raman_active": true, "kinetic_energy": "F 99%", "motion": "stretches Ni–F"}, {"frequency_cm-1": 316, "symmetry": "Eu (⊥ c)", "relative_intensity": 0, "raman_active": false, "kinetic_energy": "F 98%", "motion": "stretches Ni–F"}, {"frequency_cm-1": 348, "symmetry": "A2u (∥ c)", "relative_intensity": 6, "raman_active": false, "kinetic_energy": "F 76%, Ni 24%", "motion": "stretches Ni–F"}, {"frequency_cm-1": 354, "symmetry": "A2g", "relative_intensity": null, "raman_active": false, "kinetic_energy": "F 77%, Ni 23%", "motion": "stretches Ni–F"}, {"frequency_cm-1": 386, "symmetry": "Eg", "relative_intensity": null, "raman_active": true, "kinetic_energy": "F 72%, Ni 27%", "motion": "stretches Ni–F"}, {"frequency_cm-1": 392, "symmetry": "Eu (⊥ c)", "relative_intensity": 83, "raman_active": false, "kinetic_energy": "F 73%, Ni 25%", "motion": "stretches Ni–F"}, {"frequency_cm-1": 419, "symmetry": "A1u", "relative_intensity": null, "raman_active": false, "kinetic_energy": "F 99%", "motion": "stretches Ni–F"}, {"frequency_cm-1": 420, "symmetry": "A1g", "relative_intensity": null, "raman_active": true, "kinetic_energy": "F 100%", "motion": "stretches Ni–F"}, {"frequency_cm-1": 461, "symmetry": "Eg", "relative_intensity": null, "raman_active": true, "kinetic_energy": "F 81%, Ir 19%", "motion": "stretches Ir–F"}, {"frequency_cm-1": 468, "symmetry": "Eu (⊥ c)", "relative_intensity": 100, "raman_active": false, "kinetic_energy": "F 82%, Ir 18%", "motion": "stretches Ir–F"}, {"frequency_cm-1": 481, "symmetry": "A2u (∥ c)", "relative_intensity": 45, "raman_active": false, "kinetic_energy": "F 81%, Ir 16%", "motion": "stretches Ir–F"}, {"frequency_cm-1": 492, "symmetry": "Eg", "relative_intensity": null, "raman_active": true, "kinetic_energy": "F 100%", "motion": "stretches Ir–F"}, {"frequency_cm-1": 497, "symmetry": "Eu (⊥ c)", "relative_intensity": 0, "raman_active": false, "kinetic_energy": "F 100%", "motion": "stretches Ir–F"}, {"frequency_cm-1": 525, "symmetry": "A1g", "relative_intensity": null, "raman_active": true, "kinetic_energy": "F 100%", "motion": "stretches Ir–F"}, {"frequency_cm-1": 525, "symmetry": "A1u", "relative_intensity": null, "raman_active": false, "kinetic_energy": "F 100%", "motion": "stretches Ir–F"}, {"frequency_cm-1": 528, "symmetry": "A2g", "relative_intensity": null, "raman_active": false, "kinetic_energy": "F 82%", "motion": "stretches Ir–F"}]}, "ground_state": {"method": "r²SCAN+U", "program": "dft", "energy_above_hull_meV_per_atom": 51, "magnetic_order": "antiferromagnetic", "kind_of_order_is_decided_in_this_method": false}, "notes_on_the_results": {"notes": ["The second strongest line, at 392 cm⁻¹, is 83% as strong as the strongest, so a small error could make them change places.", "The Born charges, as means over directions and each element's atoms, are 1.43 for Ag, 2.11 for Ni, 2.57 for Ir and −1.02 for F. A line's dipole needn't follow from the mean Born charges, since their principal values run from 1.38 to 2.47 for Ni, from 1.86 to 2.93 for Ir and from −1.69 to −0.38 for F.", "The remaining notes are on the crystal's structure and ground state.", "The magnetic order is undecided, since the lowest states are too close to rank with confidence.", "The gap depends on the order: in r²SCAN+U and on the same k-points, another state, with a net moment of 2.0 μB per formula unit, has a gap that is 0.05 eV narrower."]}, "run_times": {"this_property": ["r²SCAN+U finite-difference Γ-point phonons with their ground state (18 atoms, 75 k-points, spin-polarised): 5.9 min on 16 vCPUs (Intel Xeon).", "r²SCAN+U single point with Berry-phase polarisation (18 atoms, 108 k-points, spin-polarised): 40 s on 4 vCPUs (Intel Xeon).", "r²SCAN+U single point with Berry-phase polarisation, 9 runs (18 atoms, 108 k-points, spin-polarised): 25 to 95 s each on 16 vCPUs, summing to 7.5 min.", "HSE06 single point (18 atoms, 32 k-points, spin-polarised): 58 s on 16 vCPUs (Intel Xeon).", "HSE06 DFPT permittivity and Born charges with their ground state (18 atoms, 32 k-points, further k-points of its own for the field's response, spin-polarised): 7.4 min on 32 vCPUs (Intel Xeon).", "Together these used 7.8 vCPU-hours."]}}